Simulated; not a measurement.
{"formula": "SrMgSbF", "space_group": "P4/nmm", "property": "lattice thermal conductivity", "of": {"temperature_K": 300}, "method": {"name": "the phonons' Boltzmann equation with three-phonon, four-phonon and isotope scattering, and wave-like tunnelling between branches, on forces from r²SCAN", "program": "The DFT code, phono3py 4.13 and FourPhonon 1.3, with our own scripts for the force constants", "known_error": "In our test of r²SCAN near 300 K on 44 crystals that are bonded in three dimensions, it lay typically 13% above single crystals' measured values and 50% above polycrystals', and one in ten was off by a factor of 2."}, "notes": ["The crystal is taken as perfectly ordered, and any mixing of its elements on one kind of site, as in a solid solution, would usually lower the conductivity, and greatly if their masses differ widely.", "The conductivity is a mean over directions, for the perfect lattice as it is at 0 K, whether or not that survives to this temperature.", "The force constants were fitted to the forces in 90 randomly displaced supercells, with Born charges found by perturbation theory with r²SCAN.", "The strongest bonds set the cubic forces' share, which says little of a loosely held atom.", "The carriers' medians are weighted by the heat that each mode carries, and that of the free path needn't be the product of the other two. These medians follow whichever modes still carry the heat, so more scattering can raise them.", "Branches are counted from the lowest at each wavevector.", "The phonons' mesh has 1,183 wavevectors, and a listed mode's share of the heat is that of all its equivalent wavevectors together. The modes nearest Γ also stand for the longer waves that the mesh misses, so their shares, and those of the lowest frequencies, depend on the mesh.", "Tunnelling between branches is in the conductivity, and is left out of the shares of the heat and of the medians.", "Wavevectors q are in the reciprocal axes of the conventional cell.", "The values leave out spin–orbit coupling.", "The remaining notes are on the crystal's structure and ground state.", "The gap in r²SCAN is typically 20 to 30% too narrow, by our tests.", "With spin–orbit coupling a gap in r²SCAN is usually too narrow, so it needn't be nearer the real one than the gap without."], "structure": {"origin_choice": 2, "cell": {"a": 4.467, "c": 9.442}, "sites": [["Sr", "2c", 0.25, 0.25, 0.3725], ["Mg", "2a", 0.75, 0.25, 0], ["Sb", "2c", 0.25, 0.25, 0.8121], ["F", "2b", 0.75, 0.25, 0.5]], "relaxed_in": "r²SCAN", "starting_structure": "a calculated one from the Alexandria database"}, "values": {"conductivity_W_per_m_K": 3.3, "conductivity_by_axis_W_per_m_K": {"a": 3.7, "b": 3.7, "c": 2.3}, "isotopically_pure_conductivity_W_per_m_K": 3.3, "conductivity_in_100_nm_grains_W_per_m_K": 2.4, "conductivity_by_axis_within_one_100_nm_grain_W_per_m_K": {"a": 2.9, "b": 2.9, "c": 1.4}, "frequency_below_which_heat_is_carried_in_100_nm_grains_cm-1": {"50%": 65, "90%": 230}, "percent_of_heat_by_the_lowest_three_branches_in_100_nm_grains": 53, "lattice_thermal_diffusivity_mm2_per_s": 2.0, "isochoric_heat_capacity_MJ_per_m3_K": 1.65, "heat_carriers": {"median_free_path_nm": 17, "median_speed_km_per_s": 2.1, "median_lifetime_ps": 7.6, "percent_of_heat_capacity_that_carries_half_the_heat": 2.3}, "frequency_below_which_heat_is_carried_cm-1": {"50%": 54, "90%": 211}, "percent_of_heat_by_frequency_cm-1": {"0 to 50": 47, "50 to 100": 35, "100 to 150": 5, "150 to 200": 1, "200 to 250": 6, "250 to 300": 4, "over 300": 1}, "percent_of_heat_by_branch": {"1": 22, "2": 16, "3": 26, "4": 4, "5": 7, "6": 5, "7 to 24": 20}, "modes_that_carry_the_most_heat": [{"branch": 3, "at": "q = (0, 0, 1/7)", "equivalent_wavevectors": 2, "frequency_cm-1": 18, "speed_km_per_s": 3.5, "lifetime_ps": 230, "percent_of_heat": 5.5}, {"branch": 3, "at": "q = (1/13, 0, 0)", "equivalent_wavevectors": 4, "frequency_cm-1": 27, "speed_km_per_s": 4.5, "lifetime_ps": 46, "percent_of_heat": 4.3}, {"branch": 1, "at": "q = (1/13, 0, 1/7)", "equivalent_wavevectors": 8, "frequency_cm-1": 16, "speed_km_per_s": 2.1, "lifetime_ps": 86, "percent_of_heat": 2.7}, {"branch": 1, "at": "q = (1/13, 0, 0)", "equivalent_wavevectors": 4, "frequency_cm-1": 13, "speed_km_per_s": 2.3, "lifetime_ps": 96, "percent_of_heat": 2.3}, {"branch": 3, "at": "q = (1/13, 0, 1/7)", "equivalent_wavevectors": 8, "frequency_cm-1": 33, "speed_km_per_s": 4.2, "lifetime_ps": 16, "percent_of_heat": 2.2}, {"branch": 3, "at": "q = (1/13, 1/13, 0)", "equivalent_wavevectors": 4, "frequency_cm-1": 34, "speed_km_per_s": 4.0, "lifetime_ps": 27, "percent_of_heat": 1.6}, {"branch": 2, "at": "q = (1/13, 1/13, 0)", "equivalent_wavevectors": 4, "frequency_cm-1": 24, "speed_km_per_s": 2.8, "lifetime_ps": 44, "percent_of_heat": 1.3}, {"branch": 3, "at": "q = (1/13, 1/13, 1/7)", "equivalent_wavevectors": 8, "frequency_cm-1": 40, "speed_km_per_s": 3.9, "lifetime_ps": 12, "percent_of_heat": 1.3}], "heat_capacity_weighted_anharmonic_linewidth_percent_of_frequency": 2.5, "cubic_forces_at_classical_thermal_displacements_percent_of_harmonic": 20, "four_phonon_percent_of_heat_carrying_phonons_scattering": 9, "tunnelling_percent_of_conductivity": 4}, "ground_state": {"method": "r²SCAN", "program": "dft", "energy_above_hull_meV_per_atom": 24, "magnetic_order": "none"}, "notes_on_the_results": {"notes": ["The conductivity would be 11% higher without four-phonon scattering, and 4% lower in the relaxation-time approximation.", "Our own correction for the longest sound waves, which phono3py's mesh samples poorly, gives 10% of the conductivity.", "The grains' walls are taken to scatter every phonon. The conductivity in grains includes 0.13 W/(m K) of tunnelling, which was calculated again with the walls' scattering added to the modes' widths. The values by axis within one grain include tunnelling.", "Tunnelling isn't calculated again for the mean values without four-phonon scattering and with one isotope of each element, but is held at 0.13 W/(m K).", "By the fitted force constants, the lowest optical mode at Γ is 66 cm⁻¹, moving the atoms mostly perpendicular to c, with 50% of its kinetic energy on Sr and 34% on Sb; and the lowest mode of the waves that double the cell, at Z, is 41 cm⁻¹, moving the atoms mostly perpendicular to c, with 81% of its kinetic energy on Sb and 18% on Mg. A mode can be low because its atoms are heavy, so these shares needn't show which atom is held most loosely.", "A separate calculation of its harmonic spectrum, by frozen waves, found no imaginary mode at its own wavevectors."]}, "run_times": {"this_property": ["Drawing of randomly displaced supercells: 1 s on 4 vCPUs (Intel Xeon).", "r²SCAN single point, 56 runs: from 7 s (40 atoms, 2×2×2 k-mesh) to 30 s (40 atoms, 3×3×3 k-mesh) on 16 vCPUs (AMD EPYC), summing to 11 min.", "r²SCAN single point, 38 runs: from 15 s (24 atoms, 12 k-points) to 37 s (40 atoms, 6 k-points) on 4 vCPUs (AMD EPYC), summing to 14 min.", "r²SCAN DFPT permittivity and Born charges with their ground state (8 atoms, 72 k-points, 200-point k-mesh for the density and further k-points of its own for the field's response): 97 s on 4 vCPUs (AMD EPYC).", "phono3py and FourPhonon, phonon Boltzmann transport with three-phonon scattering and randomly sampled four-phonon processes, after a fit of force constants to given forces (8 atoms, 1,183 three-phonon q-points): 2.0 min on 16 vCPUs (Intel Xeon).", "Together these used 4.4 vCPU-hours."]}}